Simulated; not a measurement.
{"formula": "InGaP2", "space_group": "P-4m2", "property": "phonon-limited carrier mobility", "of": {"carriers": "holes"}, "method": {"name": "Iterated Boltzmann equation with all phonons and electron–phonon matrix elements in PBEsol at the structure given, dipoles and quadrupoles included, on bands that our own script fitted to HSE06's, with spin–orbit coupling in the bands but not in the permittivities", "program": "ABINIT 10.8.3, and our DFT code for HSE06's bands", "known_error": "It leaves out defects, dopants and two-phonon scattering, and in our tests on ten mobilities it gave 0.7 to 3.2 times the measured value, and typically 1.7 times."}, "notes": ["The mobility is the ordered model's. Order can split the bands' edges, and scattering by disorder is left out, so the disordered alloy's may be several times lower.", "The conductivity mass is the harmonic mean over three axes.", "Values without an axis are means over directions.", "The acoustic phonons' share is that of the resistivity's mean over directions, on the coarser mesh of wavevectors.", "The remaining notes are on the crystal's structure and ground state.", "The gap in r²SCAN is typically 20 to 30% too narrow, by our tests."], "caution": "The crystal's structure or ground state is in some doubt; see the notes after the results.", "values": {"drift_mobility_300K_cm2_per_V_s": 290, "drift_mobility_by_axis_300K_cm2_per_V_s": {"a": 310, "c": 260}, "weighted_mobility_300K_cm2_per_V_s": 100, "diffusion_coefficient_300K_cm2_per_s": 7.5, "momentum_relaxation_time_300K_fs": 77, "acoustic_branches_share_of_resistance_to_nearest_5_percent": 15, "conductivity_mass_300K_in_electron_masses": 0.46, "conductivity_mass_by_axis_300K_in_electron_masses": {"a": 0.43, "c": 0.54}, "density_of_states_mass_of_all_valleys_300K_in_electron_masses": 0.49, "effective_density_of_states_300K_1e19_per_cm3": 0.86, "modelled_seebeck_coefficient_at_1e18_per_cm3_300K_microvolt_per_K": 390, "modelled_highest_power_factor_300K_microwatt_per_cm_K2": 20, "electronic_permittivity": 9.2, "static_permittivity": 11.9, "highest_phonon_energy_meV": 45}, "structure": {"cell": {"a": 4.002, "c": 5.718}, "sites": [["In", "1a", 0, 0, 0], ["Ga", "1c", 0.5, 0.5, 0.5], ["P", "2g", 0, 0.5, 0.2714]], "relaxed_in": "r²SCAN", "starting_structure": "an ordered model of a disordered alloy, made by putting other elements into a structure from the Materials Project or the Crystallography Open Database and relaxing it with the learned potential PET-OMat"}, "ground_state": {"method": "r²SCAN", "program": "our DFT code", "energy_above_hull_meV_per_atom": 29, "magnetic_order": "none"}, "notes_on_the_results": {"notes": ["The holes lie in one valley at Γ.", "The permittivities are PBEsol's, with its gap widened by 0.92 eV, as much as HSE06 widens it between PBEsol's edges. 1/ε∞ − 1/ε₀, together with the polar phonons' energy, sets how strongly those of long wavelength scatter. At shorter wavelengths the scattering keeps more of PBEsol's own screening.", "The Seebeck coefficient and the power factor are from a model with these carriers alone, in which the conductivity is a power of the energy, fitted to the Boltzmann equation's solution. The power factor is the highest within the doping that the model covers, at about 2 × 10¹⁹ per cm³. The model leaves out scattering by dopants, screening by their carriers, and phonon drag. In our tests on 19 samples of seven crystals, within the doping that it covers, the model gave 0.3 to 1.4 times the measured Seebeck coefficients, and typically 0.8 times. It gave 1.2 to 6 times four measured power factors. With a third as many wavevectors the power factor is 14% higher.", "With PBEsol's own bands (conductivity mass 0.45 mₑ) and electronic permittivity (11.2), the mobility would be about 1.2 times as high. With a third as many wavevectors for the carriers, the mobility changes by under 2%. That is for the mean. The coarser mesh gives 300 in the basal plane and 270 along c.", "A first run, on a mesh of 56×56×42 wavevectors for the carriers, gave 290 cm²/(V s) as a mean over directions, with 300 in the basal plane and 280 along c. Since a third as many changed that by over 25% in at least one direction, a second run was made on 82×82×58, and the other numbers here are from that.", "The remaining notes are on the crystal's structure and ground state.", "Another structure of this formula, one from Alexandria in space group I-42d, lies 17 meV per atom below the crystal."]}, "run_times": {"this_property": ["ABINIT, PBEsol search for band valleys with its ground state (4 atoms, bands with spin–orbit coupling): 6.2 min on 32 vCPUs (AMD EPYC).", "ABINIT, PBEsol DFPT electron–phonon coupling with its ground state and iterative Boltzmann mobilities, 2 runs (4 atoms, 48-point q-mesh, bands with spin–orbit coupling): 50 min (k-meshes up to 56×56×42 near the band edge) and 4.8 h (k-meshes up to 82×82×58 near the band edge) on 60 vCPUs."]}}